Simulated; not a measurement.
{"formula": "MgHfF6", "space_group": "Fm-3m", "property": "spin–orbit splittings at the band edges", "method": {"name": "r²SCAN with spin–orbit coupling", "program": "dft", "known_error": "In our tests on 11 semiconductors with no atom heavier than tellurium, r²SCAN's split-off energies were typically 5% under the measured ones (in Carrier and Wei, arXiv:cond-mat/0403409), while its gaps are usually too narrow, and its spin splittings have had only one test against measurement (Sakano et al., arXiv:1205.3005)."}, "notes": ["The bands, and so the gap, were made self-consistent with spin–orbit coupling, with no atom moved.", "The crystal has an inversion, which with time reversal keeps every level twofold, so no band's spins are split.", "The remaining notes are on the crystal's structure and ground state.", "The gap of a halide in r²SCAN is typically 25 to 35% too narrow, by our tests."], "values": {"r²SCAN_gap_without_the_coupling_eV": 8.37, "r²SCAN_gap_with_the_coupling_eV": 8.36, "valence_top_at": "Γ", "conduction_bottom_at": "Γ", "valence_split_off_energy_eV": 0.032, "valence_spin_splitting_meV": 0, "valence_spin_splitting_coefficient_α_eV_Å": 0, "conduction_spin_splitting_meV": 0, "conduction_spin_splitting_coefficient_α_eV_Å": 0}, "structure": {"cell": {"a": 7.953}, "sites": [["Mg", "4a", 0, 0, 0], ["Hf", "4b", 0.5, 0.5, 0.5], ["F", "24e", 0.2486, 0, 0]], "relaxed_in": "r²SCAN", "starting_structure": "a calculated one, made by putting other elements into a structure from the Materials Project or the Crystallography Open Database and relaxing it with the learned potential PET-OMat"}, "ground_state": {"method": "r²SCAN", "program": "dft", "energy_above_hull_meV_per_atom": 0, "magnetic_order": "none"}, "notes_on_the_results": {"notes": ["Without the coupling, the valence edge at Γ is a threefold level. With it, the edge there is fourfold, counting spins, and a twofold level lies 32 meV lower, which is the split-off energy.", "Without the coupling, the conduction edge isn't a threefold level that lies clear of the other bands, so it gets no split-off energy."]}, "run_times": {"this_property": ["r²SCAN+SOC single point with band energies (8 atoms, 4×4×4 k-mesh, with a search for the band edges): 15 s on 16 vCPUs (AMD EPYC)."]}}